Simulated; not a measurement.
{"material": "AlN with Ga on 16.7% of the cation sites and Gd on 16.7% of the cation sites, stress-free", "series": ["AlN with 8 X on cation sites and 8 Gd on cation sites, in a cell of 48 formula units, stress-free: the element X changes", "AlN with 8 Ga on cation sites and 8 X on cation sites, in a cell of 48 formula units, stress-free: the element X changes", "AlN with n Ga on cation sites and n Gd on cation sites, in a cell of 48 formula units, stress-free: the number n changes"], "method": "Plane-wave PAW DFT in our DFT code, with static nuclei, in a neutral periodic cell of 48 formula units, Al32Ga8Gd8N48. Structures were searched with the learned potential PET-MAD, which also proposed the steps, and relaxed on r²SCAN+rVV10's forces at the k-point (¼, ¼, ¼). Values in r²SCAN, PBEsol and LDA are each relaxed again in that functional, on its own lattice, and HSE06's are single points on the r²SCAN+rVV10 structures. Energies, gaps and charges are taken on four k-points that include Γ, after a search for lower electronic states, which also tries spin in the main method, and in the others if the gap is narrow. A gap is between the last filled and the first empty level there, a defect's included. The smooth cutoff is centred at 570 eV, or 510 eV in HSE06. The cell's size and c/a are free, and it keeps its hexagonal shape. The cations are in one fixed quasi-random arrangement. The 4f shell of Gd is held in the core. Coordinations are Hoppe's effective ones, with their weighted bond lengths. The dopants' and vacancies' sites aren't searched again in the reversed state, so it can differ in energy. Uniform reversal is a climbing elastic band on which the columns of atoms along c are held in step. The atoms are otherwise free. A barrier is its top over the starting state. That top wasn't tested for a second unstable direction, so a lower way may lie beside it. The polarisation is half the charge that a reversal moves along c, by Berry phases. Those phases, and the images' and the reversed state's energies, are at (¼, ¼, ¼). The steepest slope is the field along c at which the band's own path would run downhill throughout. Nothing is relaxed in a field, so it only estimates the intrinsic coercive field. Real films switch by nuclei and moving walls, at lower fields. The free path holds no atoms, and its barrier depends on the cell's size. It was searched with PET-MAD, on which its way between the saddles rests. The other methods have only the saddle that is highest in the main one.", "known_errors": ["The checks against measurements give mean differences, for r²SCAN+rVV10 unless another method is named. Our marks were set beforehand. A value's is in brackets, and changes between compositions or stresses have to be within 50% of their size, with 80% going the right way.", "The polarisation, against the remanent one of AlScN, AlBN, AlYN, AlGdN, GaScN and ZnMgO films: 7% off on 15 values (mark 10%); the changes are 37% off; 6 of 6 go the right way. This met our marks.", "The steepest slope of a uniform reversal's energy against its polarisation, in stress-free cells, against alloy films' coercive fields: 4.0 times as large on 9 values (mark 50%). This missed our marks. In clamped AlScN it's 6 times. Films switch by nuclei and moving walls.", "That slope's relative changes, against those of coercive fields: the changes are 39% off; 12 of 14 go the right way. This met our marks.", "Barriers have no measured values. Other dopants weren't checked, nor the effects of vacancies.", "VASP's r²SCAN+rVV10 differs by 1% on 6 barriers (of 228 meV per formula unit on average).", "In undoped crystals, on 24 barriers (of 409 meV per formula unit on average), the differences from the RPA are 3% for r²SCAN+rVV10, 4% for r²SCAN, 8% for PBEsol, 4% for LDA and 2% for HSE06.", "The free path is searched twice, the second time harder, and the lower sound one is kept. ", "Our DFT code warns that the Berry phases' mesh is coarse, but 2×2×4 k-points changed 7 polarisations by 0.2% at most.", "Another quasi-random arrangement of the dopants changed 12 uniform barriers by 4% on average, and 19 meV per formula unit at most."], "starting_state": {"r²SCAN+rVV10": {"a_A": 3.239, "c_A": 5.14, "c_over_a": 1.587, "mean_u": 0.3844, "least_and_most_buckling_of_a_column_A": [0.19, 0.73], "volume_per_cation_site_A3": 23.36, "by_element": {"Al": {"coordination": 4.0, "bond_A": 1.909, "bader_charge_e": 2.49}, "Ga": {"coordination": 4.0, "bond_A": 1.965, "bader_charge_e": 1.62}, "Gd": {"coordination": 4.0, "bond_A": 2.236, "bader_charge_e": 1.87}, "N": {"coordination": 3.6, "bond_A": 1.934, "bader_charge_e": -2.24}}}, "gap_eV": {"r²SCAN+rVV10": 3.2, "HSE06": 3.96}}, "uniform_reversal": {"by the layered hexagonal structure": {"motion": "Each buckled layer flattens, and buckles the other way.", "barrier_meV_per_formula_unit": {"r²SCAN+rVV10": 290.8, "r²SCAN": 298.8, "PBEsol": 245.9, "LDA": 249.8, "HSE06": 288.4}, "polarisation_uC_per_cm2": {"r²SCAN+rVV10": 121.4, "r²SCAN": 121.1, "PBEsol": 120.5, "LDA": 122.5}, "steepest_slope_as_a_field_there_and_back_MV_per_cm": {"r²SCAN+rVV10": [33.3, 33.2], "r²SCAN": [34.4, 34.4], "PBEsol": [28.7, 29.0], "LDA": [30.0, 30.3]}, "reversed_state's_energy_meV_per_formula_unit": {"r²SCAN+rVV10": 2.4, "r²SCAN": 2.3, "PBEsol": 1.7, "LDA": 1.9}, "r²SCAN+rVV10": {"anions'_mean_travel_against_the_cations_A": 1.189, "effective_charge_of_an_anion_over_that_travel_e": -2.98, "images": {"charge_switched_uC_per_cm2": [0.0, 6.1, 15.4, 28.6, 48.8, 80.5, 120.1, 161.9, 193.9, 214.3, 227.9, 236.9, 242.7], "energy_meV_per_formula_unit": [0.0, 14.0, 55.9, 119.1, 195.9, 265.8, 291.2, 264.5, 195.8, 120.4, 55.9, 15.2, 2.4], "largest_force_left_eV_per_A": 0.07}}, "top": {"r²SCAN+rVV10": {"a_A": 3.425, "c_A": 4.438, "c_over_a": 1.296, "mean_u": 0.499, "least_and_most_buckling_of_a_column_A": [-0.01, 0.01], "volume_per_cation_site_A3": 22.55, "by_element": {"Al": {"coordination": 4.2, "bond_A": 1.957, "bader_charge_e": 2.5}, "Ga": {"coordination": 3.9, "bond_A": 1.992, "bader_charge_e": 1.64}, "Gd": {"coordination": 4.7, "bond_A": 2.251, "bader_charge_e": 1.86}, "N": {"coordination": 3.9, "bond_A": 1.985, "bader_charge_e": -2.25}}}, "gap_eV": {"r²SCAN+rVV10": 2.24, "HSE06": 2.96}}}}, "lowest_free_path_found": {"search": "PET-MAD relaxed 10 paths, towards 1 reversed state. The one that was kept, by its r²SCAN+rVV10 top, began as the route by the layered hexagonal structure, taken by single columns. It has 19 high summits in PET-MAD, of which r²SCAN+rVV10 refined 2.", "barrier_meV_per_formula_unit": {"r²SCAN+rVV10": 69.4, "r²SCAN": 65.6, "PBEsol": 66.1, "LDA": 69.9, "HSE06": 63.0}, "r²SCAN+rVV10": {"barrier_eV_per_cell": 3.33, "barrier_over_the_lowest_uniform_one": 0.24, "columns_at_the_top": {"under a fifth of the way": 14, "on their way": 2, "over four fifths of the way": 8}}, "top": {"r²SCAN+rVV10": {"a_A": 3.253, "c_A": 5.18, "c_over_a": 1.592, "mean_u": 0.4719, "least_and_most_buckling_of_a_column_A": [-0.77, 0.69], "volume_per_cation_site_A3": 23.74, "by_element": {"Al": {"coordination": 3.9, "bond_A": 1.903, "bader_charge_e": 2.49}, "Ga": {"coordination": 3.9, "bond_A": 1.967, "bader_charge_e": 1.62}, "Gd": {"coordination": 4.1, "bond_A": 2.245, "bader_charge_e": 1.88}, "N": {"coordination": 3.6, "bond_A": 1.93, "bader_charge_e": -2.24}}}, "gap_eV": {"r²SCAN+rVV10": 2.88, "HSE06": 3.63}}}, "changes": {"from": "AlN, stress-free", "the barrier to uniform reversal by the layered hexagonal structure, in meV per formula unit": {"r²SCAN+rVV10": 64.6, "r²SCAN": 64.0, "PBEsol": 51.4, "LDA": 55.7, "HSE06": 64.8, "methods_agree_on_the_sign": "yes"}, "the barrier on the lowest free path found, in meV per formula unit": {"r²SCAN+rVV10": -25.6, "r²SCAN": -25.8, "PBEsol": -26.4, "LDA": -26.1, "HSE06": -29.0, "methods_agree_on_the_sign": "yes"}, "the polarisation that reverses by the layered hexagonal structure, in μC/cm²": {"r²SCAN+rVV10": -13.6, "r²SCAN": -13.6, "PBEsol": -13.3, "LDA": -13.5, "methods_agree_on_the_sign": "yes"}}, "r²SCAN+rVV10_structure_at_the_top_by_the_layered_hexagonal_structure": {"cell_A": [[10.276, 0.0, 0.0], [0.0, 11.866, 0.0], [0.0, 0.0, 8.876]], "fractional_positions": {"Al": "0.9915 0.0123 0.9705; 0.1613 0.2408 0.9686; 0.9945 0.1643 0.2254; 0.9925 0.0109 0.4741; 0.1563 0.2423 0.4750; 0.9949 0.1678 0.7178; 0.1640 0.4036 0.7199; 0.0023 0.6776 0.2364; 0.1590 0.9337 0.2221; 0.9974 0.4977 0.4834; 0.9848 0.6722 0.7102; 0.1538 0.9395 0.7223; 0.3276 0.1668 0.2301; 0.5050 0.4002 0.2232; 0.5083 0.2403 0.4708; 0.3436 0.4844 0.9623; 0.5086 0.7568 0.9492; 0.4978 0.9284 0.2279; 0.5113 0.7601 0.4903; 0.4995 0.9248 0.7151; 0.8311 0.2410 0.9570; 0.6716 0.1542 0.2360; 0.6690 0.9963 0.4748; 0.8311 0.2450 0.4848; 0.6722 0.1559 0.7061; 0.8298 0.4114 0.7156; 0.6648 0.5024 0.9497; 0.8382 0.9234 0.2325; 0.6703 0.4997 0.4901; 0.8342 0.7559 0.4800; 0.6733 0.6726 0.7173; 0.8335 0.9209 0.7128", "Ga": "0.1681 0.4047 0.2235; 0.3307 0.0033 0.9742; 0.3330 0.0093 0.4705; 0.3286 0.1645 0.7156; 0.5105 0.4065 0.7181; 0.3646 0.6518 0.7231; 0.6697 0.9928 0.9694; 0.8310 0.7613 0.9650", "Gd": "0.0022 0.4956 0.9672; 0.1687 0.7610 0.9581; 0.1711 0.7637 0.4838; 0.5053 0.2412 0.9687; 0.3369 0.6626 0.2147; 0.3374 0.4824 0.4752; 0.8326 0.4094 0.2265; 0.6715 0.6733 0.2200", "N": "0.9950 0.0077 0.2201; 0.1568 0.2417 0.2263; 0.9924 0.1684 0.4760; 0.1438 0.3993 0.4875; 0.9888 0.0098 0.7232; 0.1608 0.2406 0.7166; 0.9951 0.1734 0.9661; 0.1879 0.3973 0.9537; 0.0251 0.5148 0.2411; 0.1516 0.7715 0.2234; 0.9825 0.6591 0.4799; 0.1589 0.9510 0.4727; 0.9987 0.4997 0.7093; 0.1237 0.7800 0.7209; 0.9803 0.6752 0.9681; 0.1570 0.9466 0.9703; 0.3327 0.0041 0.2262; 0.5066 0.2375 0.2361; 0.3315 0.1770 0.4613; 0.5290 0.3987 0.4752; 0.3308 0.0001 0.7173; 0.5049 0.2362 0.7018; 0.3138 0.1611 0.9828; 0.5103 0.4263 0.9629; 0.3402 0.4677 0.2035; 0.4980 0.7763 0.2165; 0.3625 0.6706 0.4887; 0.5011 0.9208 0.4800; 0.3358 0.4846 0.7330; 0.5128 0.7603 0.7227; 0.3596 0.6537 0.9483; 0.4984 0.9195 0.9615; 0.6667 0.9953 0.2352; 0.8299 0.2268 0.2262; 0.6716 0.1586 0.4759; 0.8314 0.4129 0.4892; 0.6678 0.9960 0.7079; 0.8302 0.2458 0.7131; 0.6890 0.1489 0.9650; 0.8106 0.4013 0.9502; 0.6459 0.4910 0.2213; 0.8548 0.7675 0.2374; 0.6684 0.6697 0.4877; 0.8369 0.9216 0.4746; 0.6710 0.5052 0.7162; 0.8292 0.7588 0.7077; 0.6689 0.6700 0.9496; 0.8359 0.9212 0.9696"}}, "run_times": ["one route's r²SCAN+rVV10 relaxations and elastic bands in our DFT code, with starts and steps from PET-MAD (96 atoms): 1,054 s on 8 vCPUs (AMD EPYC 9755).", "a search for paths with PET-MAD, and its r²SCAN+rVV10 saddles in our DFT code, 2 runs (96 atoms): 2,324 to 7,209 s each on 16 vCPUs (AMD EPYC 9755, Intel Xeon 6975P-C).", "r²SCAN+rVV10 single points in our DFT code, with a search for lower electronic states and Bader charges (96 atoms): 692 s on 8 vCPUs (AMD EPYC 9755).", "the phases, bands and saddle relaxed again in r²SCAN, in our DFT code, with steps from PET-MAD (96 atoms): 588 s on 8 vCPUs (AMD EPYC 9755).", "r²SCAN single points in our DFT code, with a search for lower electronic states (96 atoms): 310 s on 8 vCPUs (AMD EPYC 9755).", "the phases, bands and saddle relaxed again in PBEsol, in our DFT code, with steps from PET-MAD (96 atoms): 507 s on 8 vCPUs (AMD EPYC 9755).", "PBEsol single points in our DFT code, with a search for lower electronic states (96 atoms): 200 s on 8 vCPUs (AMD EPYC 9755).", "the phases, bands and saddle relaxed again in LDA, in our DFT code, with steps from PET-MAD (96 atoms): 500 s on 8 vCPUs (AMD EPYC 9755).", "LDA single points in our DFT code, with a search for lower electronic states (96 atoms): 166 s on 8 vCPUs (AMD EPYC 9755).", "HSE06 single points in our DFT code, with a search for lower electronic states (96 atoms): 37 s on one H100.", "r²SCAN+rVV10 single points in our DFT code, with a search for lower electronic states and Berry phases (96 atoms): 379 s on 8 vCPUs (AMD EPYC 9755).", "r²SCAN single points in our DFT code, with a search for lower electronic states and Berry phases (96 atoms): 451 s on 8 vCPUs (AMD EPYC 9755).", "PBEsol single points in our DFT code, with a search for lower electronic states and Berry phases (96 atoms): 344 s on 8 vCPUs (AMD EPYC 9755).", "LDA single points in our DFT code, with a search for lower electronic states and Berry phases (96 atoms): 225 s on 8 vCPUs (AMD EPYC 9755)."]}